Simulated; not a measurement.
{"formula": "Y2Rh5GeB2", "space_group": "P4/mbm", "property": "electric field gradients and quadrupole couplings", "method": {"name": "r²SCAN", "program": "dft", "known_error": "In our tests on 74 crystals, 83 quadrupole couplings of various elements lay typically 10% from the measured ones, and within 25% four times in five, though small ones can be far off."}, "notes": ["The gradients are for atoms at rest. Vzz is the tensor's principal value of largest size. A coupling is the size of eQVzz/h, for the isotope's tabulated quadrupole moment Q (Stone, IAEA, INDC(NDS)-0833, 2021). A site's number counts its element's sites in the structure's order."], "caution": "Some of these results are doubtful; see the notes after them.", "values": {"sites": {"Y": {"Vzz_1e21_V_per_m2": -7.29, "asymmetry": 0.88}, "Rh1": {"Vzz_1e21_V_per_m2": -8.45, "asymmetry": 0.26}, "Rh2": {"Vzz_1e21_V_per_m2": -4.17, "asymmetry": 0.21}, "Ge": {"Vzz_1e21_V_per_m2": 7.02, "asymmetry": 0.0, "isotope": "73Ge", "quadrupole_coupling_size_MHz": 33.3, "highest_NQR_line_MHz": 5.54}, "B": {"Vzz_1e21_V_per_m2": -0.44, "asymmetry": 0.23, "Vzz_axis": "along c", "isotope": "11B", "quadrupole_coupling_size_MHz": 0.429, "highest_NQR_line_MHz": 0.217}}}, "structure": {"cell": {"a": 9.349, "c": 3.236}, "sites": [["Y", "4g", 0.1757, 0.6757, 0], ["Rh", "2c", 0, 0.5, 0.5], ["Rh", "8j", 0.0698, 0.2182, 0.5], ["Ge", "2a", 0, 0, 0], ["B", "4g", 0.3784, 0.8784, 0]], "relaxed_in": "r²SCAN", "starting_structure": "a calculated one from the Alexandria database"}, "ground_state": {"method": "r²SCAN", "program": "dft", "energy_above_hull_meV_per_atom": 17, "magnetic_order": "none"}, "notes_on_the_results": {"notes": ["By Löwdin's projections, B's p orbital along the axis of Vzz holds 0.88 electrons, and the two across it 0.83 each on average. These counts move charge from anions to cations, so they compare only between sites with like neighbours, and to about 0.03 electron. In our tests an imbalance of under 0.2 electron followed the gradient poorly.", "At Y, Rh1, Rh2 and Ge, a coarser mesh of k-points may change the gradient by up to a quarter, or by 0.04 × 10²¹ V/m² where it is small.", "Where the asymmetry is near 1, Vzz's sign and axis say little."]}, "run_times": {"this_property": ["r²SCAN single point with electric field gradients, 2 runs (20 atoms): 20 s (324 k-points) and 55 s (640 k-points) on 16 vCPUs (Intel Xeon).", "r²SCAN single point (20 atoms, 324 k-points): 23 s on 16 vCPUs (Intel Xeon).", "Together these used 26 vCPU-minutes."]}}